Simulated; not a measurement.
{"series": "Ions by the loss of H from ReHₙ, in the gas", "what_changes": "the number of H ligands, n", "about": "These values are gathered from the members' own records, and the series may have further members that aren't given here. A pair of members is compared in the methods that have both. The methods disagree on it if two put it in opposite orders, each by more than any stated margin, and it's otherwise too close to tell if one is within that margin. Signs are counted likewise. A percentage is null where the mean size is within the margin. Agreement between methods doesn't show that they're right.", "quantities": [{"quantity": "the threshold at 0 K of dissociative attachment, with the electron on what is lost, in eV", "methods_and_checks": ["A threshold is the least energy that an electron has to bring for the parts at rest, with no barrier or resonance calculated, and a negative one means that the step gives out energy. Single points in PySCF, in a triple-zeta basis with diffuse functions (quadruple zeta for CCSD(T)), on ωB97X-D3(BJ) structures, with a shared spin–orbit shift and, unless the value is vertical, zero-point energy. A member may never have been made. Each ion has the lowest form that any start reached. Other isomers weren't searched for, and may lie lower. Thresholds of attachment aren't checked against measurements."], "members": [{"member": "e⁻ + ReH → Re + H⁻", "ωB97M-V": 1.34, "PBE0-D3(BJ)": 1.59, "r²SCAN-D4": 1.65, "B2GP-PLYP-D3(BJ)": 1.53, "CCSD(T)": 1.29}, {"member": "e⁻ + ReH2 → ReH + H⁻", "note": "The quartet of ReH2 lies too close to its sextet to be sure of its spin.", "ωB97M-V": 1.72, "PBE0-D3(BJ)": 2.12, "r²SCAN-D4": 2.17, "B2GP-PLYP-D3(BJ)": 1.95, "CCSD(T)": 1.88}, {"member": "e⁻ + ReH3 → ReH2 + H⁻", "note": "The triplet of ReH3 lies too close to its quintet to be sure of its spin. The quartet of ReH2 lies too close to its sextet to be sure of its spin.", "ωB97M-V": 1.9, "PBE0-D3(BJ)": 2.01, "r²SCAN-D4": 2.04, "B2GP-PLYP-D3(BJ)": 2.09, "CCSD(T)": 1.84}, {"member": "e⁻ + ReH4 → ReH3 + H⁻", "note": "The triplet of ReH3 lies too close to its quintet to be sure of its spin.", "ωB97M-V": 2.08, "PBE0-D3(BJ)": 2.1, "r²SCAN-D4": 2.18, "B2GP-PLYP-D3(BJ)": 2.29, "CCSD(T)": 2.0}], "agreement": {"margin": 0.05, "all methods": {"on_each_member's_sign": {"agree": 4, "disagree": 0}, "on_each_pair's_order": {"agree": 4, "disagree": 1, "too_close_to_tell": 1}}, "PBE0-D3(BJ) against ωB97M-V": {"on_each_member's_sign": {"agree": 4, "disagree": 0}, "on_each_pair's_order": {"agree": 4, "disagree": 1, "too_close_to_tell": 1}, "mean_difference": 0.195, "mean_absolute_difference_as_percent_of_the_mean_size": 11.1, "mean_absolute_difference_in_changes_between_members_as_percent_of_their_mean_size": 53.3}, "r²SCAN-D4 against ωB97M-V": {"on_each_member's_sign": {"agree": 4, "disagree": 0}, "on_each_pair's_order": {"agree": 4, "disagree": 1, "too_close_to_tell": 1}, "mean_difference": 0.25, "mean_absolute_difference_as_percent_of_the_mean_size": 14.2, "mean_absolute_difference_in_changes_between_members_as_percent_of_their_mean_size": 50.8}, "B2GP-PLYP-D3(BJ) against ωB97M-V": {"on_each_member's_sign": {"agree": 4, "disagree": 0}, "on_each_pair's_order": {"agree": 6, "disagree": 0}, "mean_difference": 0.205, "mean_absolute_difference_as_percent_of_the_mean_size": 11.6, "mean_absolute_difference_in_changes_between_members_as_percent_of_their_mean_size": 5.8}, "CCSD(T) against ωB97M-V": {"on_each_member's_sign": {"agree": 4, "disagree": 0}, "on_each_pair's_order": {"agree": 5, "disagree": 0, "too_close_to_tell": 1}, "mean_difference": -0.0075, "mean_absolute_difference_as_percent_of_the_mean_size": 5.0, "mean_absolute_difference_in_changes_between_members_as_percent_of_their_mean_size": 30.4}}}, {"quantity": "the threshold at 0 K of dissociative ionisation, in eV", "methods_and_checks": ["A threshold is the least energy that an electron has to bring for the parts at rest, with no barrier or resonance calculated, and a negative one means that the step gives out energy. Single points in PySCF, in a triple-zeta basis with diffuse functions (quadruple zeta for CCSD(T)), on ωB97X-D3(BJ) structures, with a shared spin–orbit shift and, unless the value is vertical, zero-point energy. A member may never have been made. Each ion has the lowest form that any start reached. Other isomers weren't searched for, and may lie lower. The check that follows covers only the members that are marked as within it. On 16 measured thresholds of dissociative ionisation (of halomethanes, three hydrides and three carbonyls), ωB97M-V is off by a mean of 0.25 eV (2.1%), which passes the limit of 3% that was set beforehand, as do its trends."], "members": [{"member": "e⁻ + ReH → Re⁺ + H + 2 e⁻", "ωB97M-V": 10.06, "PBE0-D3(BJ)": 9.68, "r²SCAN-D4": 9.68, "B2GP-PLYP-D3(BJ)": 9.87, "CCSD(T)": 9.73}, {"member": "e⁻ + ReH2 → ReH⁺ + H + 2 e⁻", "note": "The quartet of ReH2 lies too close to its sextet to be sure of its spin.", "ωB97M-V": 10.09, "PBE0-D3(BJ)": 9.97, "r²SCAN-D4": 10.05, "B2GP-PLYP-D3(BJ)": 9.91, "CCSD(T)": 9.98}, {"member": "e⁻ + ReH3 → ReH2⁺ + H + 2 e⁻", "note": "The triplet of ReH3 lies too close to its quintet to be sure of its spin.", "ωB97M-V": 10.23, "PBE0-D3(BJ)": 10.14, "r²SCAN-D4": 10.23, "B2GP-PLYP-D3(BJ)": 10.08, "CCSD(T)": 10.15}, {"member": "e⁻ + ReH4 → ReH3⁺ + H + 2 e⁻", "ωB97M-V": 10.55, "PBE0-D3(BJ)": 10.41, "r²SCAN-D4": 10.53, "B2GP-PLYP-D3(BJ)": 10.44, "CCSD(T)": 10.45}], "agreement": {"margin": 0.05, "all methods": {"on_each_member's_sign": {"agree": 4, "disagree": 0}, "on_each_pair's_order": {"agree": 5, "disagree": 0, "too_close_to_tell": 1}}, "PBE0-D3(BJ) against ωB97M-V": {"on_each_member's_sign": {"agree": 4, "disagree": 0}, "on_each_pair's_order": {"agree": 5, "disagree": 0, "too_close_to_tell": 1}, "mean_difference": -0.183, "mean_absolute_difference_as_percent_of_the_mean_size": 1.8, "mean_absolute_difference_in_changes_between_members_as_percent_of_their_mean_size": 55.3}, "r²SCAN-D4 against ωB97M-V": {"on_each_member's_sign": {"agree": 4, "disagree": 0}, "on_each_pair's_order": {"agree": 5, "disagree": 0, "too_close_to_tell": 1}, "mean_difference": -0.11, "mean_absolute_difference_as_percent_of_the_mean_size": 1.1, "mean_absolute_difference_in_changes_between_members_as_percent_of_their_mean_size": 72.0}, "B2GP-PLYP-D3(BJ) against ωB97M-V": {"on_each_member's_sign": {"agree": 4, "disagree": 0}, "on_each_pair's_order": {"agree": 5, "disagree": 0, "too_close_to_tell": 1}, "mean_difference": -0.158, "mean_absolute_difference_as_percent_of_the_mean_size": 1.5, "mean_absolute_difference_in_changes_between_members_as_percent_of_their_mean_size": 16.8}, "CCSD(T) against ωB97M-V": {"on_each_member's_sign": {"agree": 4, "disagree": 0}, "on_each_pair's_order": {"agree": 5, "disagree": 0, "too_close_to_tell": 1}, "mean_difference": -0.155, "mean_absolute_difference_as_percent_of_the_mean_size": 1.5, "mean_absolute_difference_in_changes_between_members_as_percent_of_their_mean_size": 47.2}}}, {"quantity": "the threshold at 0 K of dissociative attachment, with the electron on what remains, in eV", "methods_and_checks": ["A threshold is the least energy that an electron has to bring for the parts at rest, with no barrier or resonance calculated, and a negative one means that the step gives out energy. Single points in PySCF, in a triple-zeta basis with diffuse functions (quadruple zeta for CCSD(T)), on ωB97X-D3(BJ) structures, with a shared spin–orbit shift and, unless the value is vertical, zero-point energy. A member may never have been made. Each ion has the lowest form that any start reached. Other isomers weren't searched for, and may lie lower. Thresholds of attachment aren't checked against measurements."], "members": [{"member": "e⁻ + ReH2 → ReH⁻ + H", "note": "The quartet of ReH2 lies too close to its sextet to be sure of its spin.", "ωB97M-V": 1.74, "PBE0-D3(BJ)": 1.91, "r²SCAN-D4": 2.0, "B2GP-PLYP-D3(BJ)": 1.77, "CCSD(T)": 1.76}, {"member": "e⁻ + ReH3 → ReH2⁻ + H", "note": "The triplet of ReH3 lies too close to its quintet to be sure of its spin.", "ωB97M-V": 1.11, "PBE0-D3(BJ)": 1.36, "r²SCAN-D4": 1.55, "B2GP-PLYP-D3(BJ)": 1.18, "CCSD(T)": 1.17}, {"member": "e⁻ + ReH4 → ReH3⁻ + H", "ωB97M-V": 1.41, "PBE0-D3(BJ)": 1.5, "r²SCAN-D4": 1.72, "B2GP-PLYP-D3(BJ)": 1.45, "CCSD(T)": 1.37}], "agreement": {"margin": 0.05, "all methods": {"on_each_member's_sign": {"agree": 3, "disagree": 0}, "on_each_pair's_order": {"agree": 3, "disagree": 0}}, "PBE0-D3(BJ) against ωB97M-V": {"on_each_member's_sign": {"agree": 3, "disagree": 0}, "on_each_pair's_order": {"agree": 3, "disagree": 0}, "mean_difference": 0.17, "mean_absolute_difference_as_percent_of_the_mean_size": 12.0, "mean_absolute_difference_in_changes_between_members_as_percent_of_their_mean_size": 25.4}, "r²SCAN-D4 against ωB97M-V": {"on_each_member's_sign": {"agree": 3, "disagree": 0}, "on_each_pair's_order": {"agree": 3, "disagree": 0}, "mean_difference": 0.337, "mean_absolute_difference_as_percent_of_the_mean_size": 23.7, "mean_absolute_difference_in_changes_between_members_as_percent_of_their_mean_size": 28.6}, "B2GP-PLYP-D3(BJ) against ωB97M-V": {"on_each_member's_sign": {"agree": 3, "disagree": 0}, "on_each_pair's_order": {"agree": 3, "disagree": 0}, "mean_difference": 0.0467, "mean_absolute_difference_as_percent_of_the_mean_size": 3.3, "mean_absolute_difference_in_changes_between_members_as_percent_of_their_mean_size": 6.3}, "CCSD(T) against ωB97M-V": {"on_each_member's_sign": {"agree": 3, "disagree": 0}, "on_each_pair's_order": {"agree": 3, "disagree": 0}, "mean_difference": 0.0133, "mean_absolute_difference_as_percent_of_the_mean_size": 2.8, "mean_absolute_difference_in_changes_between_members_as_percent_of_their_mean_size": 15.9}}}]}